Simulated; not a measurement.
{"formula": "Na3Zn2PdO6", "space_group": "C2/m", "property": "band gap", "method": {"name": "HSE06, without phonons or spin–orbit coupling", "program": "The DFT code, with its own PAW data", "known_error": "We have no test on such magnets, and in our tests on 44 magnetic insulators of 3d metals HSE06 missed the measured gap by 0.7 eV on average."}, "notes": ["The remaining notes are on the crystal's structure and ground state.", "Without a U, r²SCAN can turn an insulating oxide or halide with moments into a metal.", "r²SCAN can give a metal moments that are too large, or that the real one lacks, and can choose the wrong order."], "caution": "Some of these results are doubtful; see the notes after them.", "values": {"band_gap_eV": 0.12, "gap_type": null, "least_direct_gap_eV": null, "sizes_of_the_largest_moments_within_atomic_spheres_μB": {"O": 0.28}}, "structure": {"cell": {"a": 5.321, "b": 9.208, "c": 5.542, "beta": 108.84}, "sites": [["Na", "2a", 0, 0, 0], ["Na", "4g", 0, 0.3302, 0], ["Zn", "4h", 0, 0.1669, 0.5], ["Pd", "2d", 0, 0.5, 0.5], ["O", "4i", 0.2492, 0, 0.7037], ["O", "8j", 0.2279, 0.3401, 0.7056]], "relaxed_in": "r²SCAN", "starting_structure": "a calculated one from the Alexandria database"}, "ground_state": {"method": "r²SCAN", "program": "dft", "energy_above_hull_meV_per_atom": 18, "band_gap_eV": 0.0, "magnetic_order": "ferromagnetic", "kind_of_order_is_decided_in_this_method": false}, "notes_on_the_results": {"notes": ["By itself the majority spin has a gap of 3.49 eV, and the minority spin one of 0.12.", "The band edges were sought over the whole zone, but the least direct gap wasn't.", "HSE06's state is the lowest that the DFT code found in a search among other orbitals, spin states and valences, in the ground state's cell and magnetic order.", "It lies 0.6 meV per atom below the state that HSE06 reaches without a search, which has no gap.", "So the result hangs on a very small difference in energy.", "Its electrons have less symmetry than the structure, which wasn't relaxed in that state.", "A distortion would probably widen the gap.", "The search can miss a lower state, and doesn't try orders of the charges or orbitals that need a larger cell.", "The gap is from a k-mesh of 125 points, and changes by under 1% on one of 343.", "HSE06 can hold up moments and open a false gap in a compound of a 4d or 5d metal that is really a metal, as many ruthenates and molybdates are.", "The remaining notes are on the crystal's structure and ground state.", "The ground state's Fermi level lies about 0.3 eV below a gap of about 1.9 eV, with 1 hole between them for every 12 atoms."]}, "run_times": {"this_property": ["HSE06 single point (12 atoms, 5×5×5 k-mesh, spin-polarised): 1.8 min on 16 vCPUs (Intel Xeon).", "HSE06 search for a lower state of the electrons (12 atoms, 5×5×5 k-mesh, spin-polarised): 13 min on 16 vCPUs (Intel Xeon).", "HSE06 single point with a search for the band edges (12 atoms, 5×5×5 k-mesh, spin-polarised): 41 s on 16 vCPUs (Intel Xeon).", "HSE06 single point with a search for the band edges, on a denser k-mesh (12 atoms, 7×7×7 k-mesh, spin-polarised): 2.1 min on 16 vCPUs (Intel Xeon).", "Together these used 4.6 vCPU-hours."]}}